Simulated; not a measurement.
{"property": "how strain changes a hop's barrier", "host": "zircon-type HfSiO4", "formula": "HfSiO4", "defect": "an interstitial He", "symbol": "He_i", "method": "Plane-wave PAW DFT, in a supercell of 180 sites with one k-point away from Γ, Gaussian smearing of 0.01 eV and no symmetry, at 0 K and without vibrations, dispersion or spin–orbit coupling. The starts are the lowest form and the highest saddle of the lowest path for long-range travel that a search with elastic bands had found in r²SCAN, without strain and with an older build. r²SCAN relaxed the atoms to 0.005 eV/Å without strain, and to 0.01 at each strain of the series. The saddle, to twice those forces, came from a minimum-mode search that tested its curvature and order once but not its ends, and was mostly followed by relaxations across that mode and our own Newton steps along it. HSE06 and PBEsol each moved the atoms again, without strain. Each method has its own lattice and elastic constants, and its cutoff's middle is 570 eV in r²SCAN, 510 eV in HSE06 and 510 eV in PBEsol. Each relaxed cell was searched for lower electronic states. A strained one starts from the unstrained structure and magnetic order, so another form may come lower under strain. Dipoles come from the stress less the perfect supercell's, averaged over the defect's own symmetry.", "known_error": "This kind missed its check against measurements. The main methods missed five measured migration volumes, all small, by 93% of their mean size on average. Only one was in a host with a gap, germanium, where r²SCAN has the right sign but over twice the size. No saddle's anisotropy was checked. A migration volume can depend on the supercell's size, mostly in oxides and Ge. In r²SCAN a larger supercell changed 13 of 77 migration volumes by over 10% and 0.5 Å³, with a median of 19% among those. Ten of them were among the 32 in oxides, and two among the five in Ge.", "definitions": "Strain and stress are positive in tension. The conventional cell's a lies along x and its b in the plane of x and y, and tensors are listed as xx, yy, zz, yz, xz and xy. The elastic dipole is minus the formation energy's slope in the strain, with the atoms' chemical potentials fixed. The relaxation volume is that energy's slope in the pressure, where 1 Å³ is 6.24 meV/GPa. It's the crystal's change of volume at a fixed number of sites. An atom's listed neighbours are only its nearest, and may leave out bonds that are over about a tenth longer. The barrier is the saddle's energy over the lowest form's, which needn't lie beside it, and leaves out the defect's formation. The migration dipole is the saddle's less the mean over the lowest form's orientations, and a positive migration volume means that pressure raises the barrier. Under biaxial strain the crystal is a film on the named plane with a free face, and under uniaxial stress a bar along the named direction with free sides, both by linear elasticity. Slopes are for the printed orientation under each equivalent plane or direction. The series takes at each sign the one that lowers the energy most, as if the defect could turn, and does so for the form and the saddle separately, so it gives the easiest copy of this hop, which needn't be enough for long-range travel. The barrier's slopes hold only while a strain splits the lowest form's orientations by less than kT.", "notes": ["This charge needn't be the stable one at a given Fermi level.", "Without strain, one such path runs only along one line, or any equivalent one, and the search found none as low that spreads further."], "host_crystal": {"space_group": "I4_1/amd", "a_b_c_Å": {"r²SCAN": [6.581, 6.581, 5.971], "HSE06": [6.591, 6.591, 5.958], "PBEsol": [6.582, 6.582, 5.965]}, "volume_per_atom_Å3": {"r²SCAN": 10.78, "HSE06": 10.78, "PBEsol": 10.77}, "bulk_modulus_GPa": {"r²SCAN": 235, "HSE06": 231, "PBEsol": 226}, "elastic_constants_in_r²SCAN_GPa": {"C11": 448, "C12": 69, "C13": 156, "C33": 501, "C44": 117, "C66": 53}, "band_gap_eV": {"r²SCAN": 5.99, "HSE06": 7.24, "PBEsol": 5.37}, "gap_under_pressure_meV_per_GPa": {"r²SCAN": 24.8, "HSE06": 24.6, "PBEsol": 22.8}}, "lowest_form": {"charge": 0, "net_spin_μB": 0, "structure_in_r²SCAN": {"point_group_within_0.1_Å": "2", "in_words": "One He lies between the sites, with 2 O at 1.99 Å and 4 O at 2.19 to 2.32 Å.", "nearest_atoms_Å": ["He 0.00 0.00 0.00", "O -0.30 1.93 -0.34", "O -0.31 -1.93 0.34", "O 1.81 0.43 1.16", "O 1.81 -0.43 -1.16", "O -1.44 0.44 1.76", "O -1.44 -0.44 -1.77"]}, "Bader_charges_and_volumes_in_r²SCAN": "He -0.05 e and 4.7 Å³; the perfect host's Hf +2.81 e and 9.4 Å³; the perfect host's O -1.53 e and 13.1 Å³; the perfect host's Si +3.32 e and 2.8 Å³", "elastic_dipole_eV": {"r²SCAN": [2.1, 6.5, 0.6, 1.0, 0.0, 0.0], "HSE06": [2.3, 6.4, 0.7, 0.9, 0.0, 0.0], "PBEsol": [1.8, 5.9, 0.6, 0.9, 0.0, 0.0]}, "relaxation_volume_Å3": {"r²SCAN": 2.4, "HSE06": 2.5, "PBEsol": 2.2}}, "saddle": {"charge": 0, "net_spin_μB": 0, "structure_in_r²SCAN": {"point_group_within_0.1_Å": "2", "in_words": "One He lies between the sites, with 4 O at 2.01 to 2.08 Å, 1 Si at 2.35 Å and 1 Hf at 2.38 Å.", "nearest_atoms_Å": ["He 0.00 0.00 0.00", "O -0.43 1.92 0.42", "O 1.92 -0.43 -0.43", "O -0.43 -1.73 1.06", "O -1.73 -0.43 -1.07", "Si -1.67 -1.67 0.00", "Hf 1.68 1.68 0.00"]}, "Bader_charges_and_volumes_in_r²SCAN": "He -0.05 e and 4.8 Å³", "elastic_dipole_eV": {"r²SCAN": [4.8, 4.8, 0.5, 1.0, -1.0, -0.7], "HSE06": [4.8, 4.8, 0.6, 1.0, -1.0, -0.6], "PBEsol": [4.4, 4.4, 0.5, 0.9, -0.9, -0.6]}, "relaxation_volume_Å3": {"r²SCAN": 2.6, "HSE06": 2.7, "PBEsol": 2.5}}, "hop": {"largest_moves_between_its_ends": "He by (0.1, -0.1, -1.5) Å", "barrier_eV": {"r²SCAN": 0.06, "HSE06": 0.05, "PBEsol": 0.05}, "migration_dipole_eV": {"r²SCAN": [0.5, 0.5, -0.1, 1.0, -1.0, -0.7], "HSE06": [0.5, 0.5, -0.1, 1.0, -1.0, -0.6], "PBEsol": [0.5, 0.5, -0.1, 0.9, -0.9, -0.6]}, "migration_volume_Å3": {"r²SCAN": 0.2, "HSE06": 0.3, "PBEsol": 0.3}, "slopes_of_the_barrier": {"meV_per_%_of_biaxial_strain": {"(0 0 1)": {"r²SCAN": -10, "HSE06": -10, "PBEsol": -11}}, "meV_per_%_of_strain_under_uniaxial_stress": {"[1 0 0], [0 1 0]": {"r²SCAN": -5, "HSE06": -5, "PBEsol": -5}}}, "classical_rates_with_an_assumed_prefactor_of_1e13_per_s": {"at_400_°C": "A method's barrier is under 3 kT, so such a rate doesn't apply."}}, "agreement_of_the_methods": "Each of the defect's volumes and slopes has 3 methods. Of the 3 that aren't close to zero, they agree on every sign, and their range is a median 9% of the largest size.", "series_in_r²SCAN": {"hydrostatic_pressure": {"volume_change_%": [-1.5, 0.0, 1.5], "pressure_GPa": [3.67, 0.0, -3.39], "lowest_form": {"change_in_formation_energy_meV": [51, 0, -52], "mean_distance_from_He_to_its_4_nearest_O_Å": [2.084, 2.09, 2.097]}, "saddle": {"change_in_formation_energy_meV": [56, 0, -58], "mean_distance_from_He_to_its_4_nearest_O_Å": [2.038, 2.043, 2.05]}, "barrier_eV": [0.062, 0.057, 0.052]}, "biaxial_strain_on_(0 0 1)": {"strain_%": [-2.0, -1.0, 0.0, 1.0, 2.0], "stress_GPa": [-9.27, -4.41, 0.0, 3.98, 7.53], "volume_change_per_unit_strain": 1.38, "lowest_form": {"change_in_formation_energy_meV": [157, 80, 0, -83, -168], "mean_distance_from_He_to_its_4_nearest_O_Å": [2.076, 2.083, 2.09, 2.099, 2.109]}, "saddle": {"change_in_formation_energy_meV": [181, 92, 0, -93, -187], "mean_distance_from_He_to_its_4_nearest_O_Å": [2.026, 2.035, 2.043, 2.054, 2.066]}, "barrier_eV": [0.081, 0.068, 0.057, 0.047, 0.039]}, "uniaxial_stress_along_[1 0 0]_unless_another_is_named": {"strain_%": [-1.0, 0.0, 1.0], "stress_GPa": [-4.13, 0.0, 3.83], "volume_change_per_unit_strain": 0.65, "lowest_form": {"direction": ["[1 0 0]", null, "[0 1 0]"], "change_in_formation_energy_meV": [14, 0, -62], "mean_distance_from_He_to_its_4_nearest_O_Å": [2.091, 2.09, 2.098]}, "saddle": {"change_in_formation_energy_meV": [45, 0, -42], "mean_distance_from_He_to_its_4_nearest_O_Å": [2.04, 2.043, 2.05]}, "barrier_eV": [0.088, 0.057, 0.076]}}, "run_times": ["r²SCAN relaxation and search for lower states of the perfect supercell, in the DFT code (180 atoms): 201 s on 16 vCPUs (AMD EPYC).", "r²SCAN relaxation and search for lower states, in the DFT code (181 atoms): 298 s on 16 vCPUs (AMD EPYC 9755).", "r²SCAN relaxations and searches for lower states under strain of the perfect supercell, in the DFT code, 4 runs (180 atoms): 239 to 641 s each on 16 vCPUs (AMD EPYC).", "r²SCAN relaxations and searches for lower states under strain, in the DFT code (181 atoms): 1,934 s on 16 vCPUs (AMD EPYC 9755).", "r²SCAN saddle search and search for lower states, in the DFT code (181 atoms): 1,046 s on 16 vCPUs (AMD EPYC 9755).", "r²SCAN saddle searches and searches for lower states under strain, in the DFT code (181 atoms): 2,210 s on 16 vCPUs (Intel Xeon 6975P-C).", "HSE06 relaxation and search for lower states of the perfect supercell, in the DFT code (180 atoms): 38 s on one H200.", "HSE06 relaxation and search for lower states, in the DFT code (181 atoms): 41 s on one H100.", "HSE06 saddle search and search for lower states, in the DFT code (181 atoms): 40 s on one H100.", "PBEsol relaxation and search for lower states of the perfect supercell, in the DFT code (180 atoms): 111 s on 8 vCPUs (AMD EPYC).", "PBEsol relaxation and search for lower states, in the DFT code (181 atoms): 207 s on 8 vCPUs (AMD EPYC 9755).", "PBEsol saddle search and search for lower states, in the DFT code (181 atoms): 181 s on 8 vCPUs (AMD EPYC 9755)."]}